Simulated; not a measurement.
{"formula": "YVSe2S2", "space_group": "P-1", "property": "effective masses", "method": {"name": "r²SCAN+rVV10 without spin–orbit coupling or phonons, as the bare bands' conductivity masses, averaged over each edge's carriers at 300 K", "program": "The DFT code and BoltzTraP2 26.3.1", "known_error": "In our tests against HSE06 with spin–orbit coupling, r²SCAN's mean masses were 8% off for the electrons of 12 semiconductors and 13% off for the holes of nine, which were mostly too light."}, "notes": ["A carrier's mass is the harmonic mean over directions.", "The distance to the next band is the least at one k-point, among the states within 0.1 eV of the edge.", "Coordinates of k are in the reciprocal axes of the conventional cell."], "caution": "The crystal's structure or ground state is in some doubt; see the notes after the results.", "structure": {"cell": {"a": 6.579, "b": 6.71, "c": 7.03, "alpha": 87.09, "beta": 90.16, "gamma": 83.24}, "sites": [["Y", "2i", 0.1976, 0.21, 0.0574], ["V", "2i", 0.2922, 0.7566, 0.8043], ["Se", "2i", 0.3952, 0.773, 0.111], ["Se", "2i", 0.4383, 0.256, 0.3887], ["S", "2i", 0.0799, 0.0216, 0.742], ["S", "2i", 0.1003, 0.5186, 0.7749]], "relaxed_in": "r²SCAN+rVV10", "starting_structure": "a calculated one from the Open Quantum Materials Database"}, "values": {"electron_mass_mₑ": 2.3, "electron_masses_by_direction_mₑ": {"along b": 1.1, "at 4° from the normal to the bc plane": 2.5, "at 3° from the normal to the ab plane": 43}, "electron_mass_within_layers_mₑ": 1.6, "electron_density_of_states_mass_mₑ": 3.3, "effective_density_of_conduction_states_at_300_K_per_cm3": 1.5e+20, "conduction_bottom_at": "zone-boundary point k = (0, 0, 0.5)", "distance_to_the_next_conduction_band_eV": 0.27, "hole_mass_mₑ": 1.2, "hole_masses_by_direction_mₑ": {"at 12° from b": 0.55, "at 7° from [101]": 2.4, "at 17° from [10−1]": 4.5}, "hole_mass_within_layers_mₑ": 0.98, "hole_density_of_states_mass_mₑ": 2.5, "effective_density_of_valence_states_at_300_K_per_cm3": 1e+20, "valence_top_at": "near k = (0.35, 0.05, 0.19)", "distance_to_the_next_valence_band_eV": 0.25}, "ground_state": {"method": "r²SCAN+rVV10", "program": "dft", "energy_above_hull_meV_per_atom": 134, "magnetic_order": "none"}, "notes_on_the_results": {"notes": ["The remaining notes are on the crystal's structure and ground state.", "At its size, the gap in r²SCAN+rVV10 is typically 20 to 40% too narrow, by our tests, and can be under half the real one."]}, "run_times": {"this_property": ["r²SCAN+rVV10 single point with band energies, 5 runs (12 atoms, 36 k-points): from 9 s (bands at 85 k-points) to 21 s (bands at 320 k-points) on 16 vCPUs (AMD EPYC), summing to 78 s.", "r²SCAN+rVV10 single point with band energies (12 atoms, 36 k-points, bands at 1 k-point): 11 s on 4 vCPUs (AMD EPYC).", "BoltzTraP2, band interpolation and Boltzmann transport (12 atoms, 5 bands, 589 irreducible k-points): 7 s on 4 vCPUs (AMD EPYC).", "Together these used 22 vCPU-minutes."]}}